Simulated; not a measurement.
{"formula": "HfMnRh4Zn2", "space_group": "P4/mmm", "property": "relaxed structure and formation energy", "method": {"name": "r²SCAN", "program": "dft", "known_error": "On magnetic metals in our tests, it missed measured formation enthalpies by 0.08 eV per atom and volumes by 2% on average. Its competing phases and elements may have used any of our builds. Put on one zero, their energies agreed within 0.13 meV per atom in nine of ten, but about one magnetic run in fifty ended in another state."}, "notes": ["A learned potential took the relaxation's first steps, and DFT finished it. No distortion of lower symmetry was looked for, except any that an order of spins or orbitals brings, so the crystal may be unstable against one.", "The values with spin–orbit coupling rest on a further run, with no atom moved and the spins started along c. All the others leave it out.", "The hull is built from a list of measured and predicted phases of these elements, in the same method. Most of those were relaxed by a learned potential and then loosely by DFT, which in a few left the potential's cell as it was.", "In our tests the cohesive energies of 22 transition metals missed by 0.4 eV per atom on average, and a compound carries its elements' errors in proportion.", "The states at the Fermi level are averaged over about 0.1 eV.", "A label such as Zn1 counts that element's sites, in the structure's order.", "Our list of phases has no other structure of this formula, so none was compared.", "r²SCAN can give a metal moments that are too large, or that the real one lacks, and can choose the wrong order."], "values": {"formation_energy_eV_per_atom": -0.699, "energy_above_hull_meV_per_atom": 0, "cohesive_energy_eV_per_atom": 4.99, "band_gap_eV": 0.0, "states_at_fermi_level_per_eV_per_atom": 0.46, "unenhanced_sommerfeld_coefficient_mJ_per_K2_per_mol_of_atoms": 1.07, "density_g_per_cm3": 11.24, "volume_Å3_per_atom": 14.33, "magnetic_order": "antiferromagnetic", "kind_of_order_is_decided_in_this_method": true, "net_moment_μB_per_formula_unit": 0.0, "formation_energy_with_spin_orbit_eV_per_atom": -0.698, "band_gap_with_spin_orbit_eV": 0.0, "states_at_fermi_level_with_spin_orbit_per_eV_per_atom": 0.46, "dimensions_of_bonding": 3, "is_polar": false, "nearest_neighbours_Å": {"Mn–Rh": 2.62, "Rh–Zn": 2.62, "Hf–Rh": 2.68}, "neighbours": {"Hf": "8 Rh at 2.68 Å and 6 Zn at 3.06 Å", "Mn": "8 Rh at 2.62 Å and 6 Zn at 3.06 Å", "Rh": "2 Mn at 2.62 Å, 4 Zn (2 at 2.62 and 2 at 2.68 Å), 2 Hf at 2.68 Å and 5 Rh (1 at 2.96 and 4 at 3.06 Å)", "Zn1": "8 Rh at 2.62 Å, 4 Mn at 3.06 Å and 2 Hf at 3.06 Å", "Zn2": "8 Rh at 2.68 Å, 4 Hf at 3.06 Å and 2 Mn at 3.06 Å"}, "lowest_mixture_of_other_formulas": [{"formula": "HfRh4Zn3", "space_group": "P4/mmm", "share_of_atoms": 0.667, "formation_energy_eV_per_atom": -0.709, "structure_is_from": "OQMD"}, {"formula": "HfMn3Rh4", "space_group": "Cmmm", "share_of_atoms": 0.333, "formation_energy_eV_per_atom": -0.665, "structure_is_from": "our own calculations"}], "energy_above_that_mixture_meV_per_atom": -5}, "structure": {"cell": {"a": 4.327, "c": 6.121}, "sites": [["Hf", "1a", 0, 0, 0], ["Mn", "1d", 0.5, 0.5, 0.5], ["Rh", "4i", 0, 0.5, 0.2585], ["Zn", "1b", 0, 0, 0.5], ["Zn", "1c", 0.5, 0.5, 0]], "relaxed_in": "r²SCAN", "before_relaxation": {"source": "a calculated one from the Open Quantum Materials Database", "space_group": "P4/mmm", "cell": {"a": 4.368, "c": 6.128}, "sites": [["Hf", "1a", 0, 0, 0], ["Mn", "1d", 0.5, 0.5, 0.5], ["Rh", "4i", 0, 0.5, 0.2593], ["Zn", "1b", 0, 0, 0.5], ["Zn", "1c", 0.5, 0.5, 0]]}}, "notes_on_the_results": {"notes": ["The formation energy is relative to hcp Hf, antiferromagnetic δ-Mn (lower in r²SCAN than its usual form), fcc Rh and hcp Zn.", "The relaxed crystal is itself among the listed phases, one from OQMD."]}, "run_times": {"relaxation_and_ground_state": ["The learned potential PET-OMat, first guess at the structure, which DFT may not use (8 atoms): 9 s on 4 vCPUs (AMD EPYC).", "r²SCAN single point, 9 runs (spin-polarised): from 10 s (8 atoms, 72 k-points) to 35 s (16 atoms, 196 k-points, light settings) on 4 vCPUs (AMD EPYC), summing to 3.5 min.", "r²SCAN single point, 4 runs (16 atoms, spin-polarised): from 15 s (250 k-points, light settings) to 29 s (384 k-points) on 16 vCPUs (AMD EPYC), summing to 83 s.", "r²SCAN relaxation, 3 runs (spin-polarised): from 12 s (8 atoms, 360 k-points, 4 steps) to 34 s (16 atoms, 384 k-points, 4 steps) on 16 vCPUs (AMD EPYC), summing to 77 s.", "r²SCAN single point with band energies (16 atoms, 384 k-points, bands at 168 k-points, spin-polarised): 46 s on 16 vCPUs (AMD EPYC).", "r²SCAN single point with density of states (16 atoms, 105 k-points, 840-point k-mesh for the density of states, spin-polarised): 34 s on 16 vCPUs (AMD EPYC).", "r²SCAN+SOC single point with density of states (16 atoms, 105 k-points, 840-point k-mesh for the density of states): 1.8 min on 16 vCPUs (AMD EPYC).", "Together these used 1.8 vCPU-hours."]}}